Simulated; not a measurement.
{"formula": "AlP", "crystal": "AlP", "space_group": "F-43m", "property": "how much a point defect lowers the lattice thermal conductivity", "of": {"defect": "Ga on Al's site", "site": "4a (0, 0, 0)", "charge": 0, "unpaired_electrons": 0, "guest's_distance_from_that_site_in_r²SCAN_Å": 0.0, "masses_amu": {"Ga": 69.7, "Al": 27.0}, "1e20_per_cm3_as_percent_of_the_atoms": 0.2}, "series": ["Defects on Al's site in AlP, at a charge of 0, as scatterers of heat", "Ga on Al's site in AlP, at each charge, as a scatterer of heat", "Ga on Al's site in different crystals, at a charge of 0, as a scatterer of heat"], "method": {"programs": "VASP 6.6.1 for the forces, phono3py 4.13 for three-phonon scattering and the Boltzmann equation, FourPhonon 1.3 for four-phonon scattering, and our own scripts for the sum over the three lowest branches, isotope scattering (by Tamura's formula), relaxations, force constants and T-matrix", "steps": ["The defect's spin and starting structure were taken from a separate search of ours in VASP, among several structures. By that search's energies in r²SCAN, set against HSE06's band edges, this is its stable charge for Fermi levels from 0 to 2.28 eV above the valence-band top, in a gap of 2.28 eV.", "It was relaxed in r²SCAN in supercells of 64 and 216 sites, and from r²SCAN's structure in HSE06 and in PBEsol in 64, each at that method's own lattice constants. Since one k-point can distort a defect in the small supercell, r²SCAN relaxed it there with 4 symmetric ones, and the force that one alone then leaves was taken out of the other two methods' relaxations. Its distances and stretching constants are given for the large supercell in r²SCAN, and for the small one in the other two.", "In each of those, force constants were calculated for the guest and its first neighbours, and for any far-moved or spin-bearing atoms and their neighbours, by moves of ±0.02 Å, with symmetry used for equivalent atoms. In r²SCAN's small supercell that was done for the nearest 17 atoms, out to about the second neighbours, and every method takes the outer ones' part from there. HSE06 and PBEsol take the change from the small supercell to the large one from r²SCAN. Further out, to about 11 Å, the change in the force constants comes from the defect's strain and the pure crystal's third-order constants.", "Each phonon's rate of scattering is the T-matrix's, which holds to all orders for one defect in an endless crystal (after Mingo and others, 2010). It's averaged over the defect's orientations, multiplied by the concentration, and added to the phonon's other rates. A rate that is given for a frequency is a weighted mean over the phonons within about 12% of it, each scaled to it as the fourth power (or within about 20% and as the square, for the pure crystal's). So near a sharp resonance it can be far from the rate at that very frequency. Mass and bonds interfere, so their separate parts don't add up to the whole. A resonance here is a frequency at which one scattering channel's phase shift rises through an odd multiple of π/2, where that channel scatters as strongly as it can. It may be sharp or very broad, and is counted only if the shift goes on by at least 0.1π before it falls back. The shifts are found with the crystal's spectrum smoothed over about 0.2% of its highest frequency, so a resonance that needs a sharper feature of that spectrum, such as a flat band's edge, isn't counted. In 200 tests on coarser grids of frequencies and wavevectors, 96% gave the same result within 3%. In the others the lowest resonance moved by up to 60%, or was found on only one grid.", "The pure crystal was relaxed in each method, at 0 K and with no thermal expansion. HSE06's was relaxed in r²SCAN with the hybrid's change in the forces and stress added, as found in a supercell of 64 atoms.", "Its harmonic force constants come from moving each atom by ±0.02 Å, in r²SCAN in a supercell of 216 atoms. HSE06's and PBEsol's are those, plus the method's own difference from r²SCAN in 64 atoms. Each supercell has one k-point, away from Γ, and a cutoff of 420 eV. The dipoles' long-range part has VASP's Born charges in PBEsol, and the electronic permittivity in r²SCAN from our DFT code. It's multiplied by 1.00 in HSE06 and 0.90 in PBEsol, as fitted to their distant force constants.", "Its third- and fourth-order constants were fitted to the forces in small, randomly shaken supercells, in r²SCAN and in PBEsol. HSE06 has no fit of its own. It takes r²SCAN's, with the third order multiplied by 1.00, the ratio of the two methods' cubic forces in one shaken supercell.", "The conductivity is the lattice's alone, with three-phonon, four-phonon and natural isotope scattering, and is a mean over directions unless one is named. Relaxation times were summed over a mesh of 29,791 wavevectors, except in the three lowest branches, which our own script summed over 6,000 distinct ones that crowd towards Γ. There the three- and four-phonon rates are interpolated, with the three-phonon ones near Γ calculated on meshes two and four times as fine. For longer waves than were calculated, both are taken to fall as the square of the frequency. What the full solution of the Boltzmann equation adds to the relaxation times' result was taken from a mesh of 9,261 wavevectors, and the tunnelling between branches was added."], "known_error": "This method missed our pass mark against measurements at 300 K. For 11 impurities that give few free carriers, r²SCAN's added thermal resistivity is typically off by a factor of 1.6, either way, where the mark was 1.5. The worst three are off by 2.5 to 3, and the conductivity itself typically by 22%. Of 21 pairs of their samples that differ clearly, 15 are in the right order. A twelfth impurity gave no result. The change in the force constants is cut off beyond the nearest atoms, in every method alike. Against r²SCAN's own forces for a frozen sound wave, on ten dopants, that put the bonds' part of the scattering off by about 10% in the middle of the acoustic band, and by a typical factor of 1.5 (2.7 at worst) at the lowest frequencies tested, either way. Against published calculations of 12 defects, r²SCAN's added resistivity is within 40% for nine. For three shallow dopants it's about two to four times smaller than theirs, which we haven't explained."}, "results": {"r²SCAN": {"mean_conductivity_at_300_K_W_per_m_K": {"pure": 107, "1e17 per cm³": 107, "1e18 per cm³": 106, "1e19 per cm³": 97.7, "1e20 per cm³": 63.8, "1e21 per cm³": 26.7}, "defects_per_cm3_that_lower_it_by": {"a tenth": 1.1e+19, "half": 1.7e+20}, "with_1e20_defects_per_cm3": {"fall_at_300_K_percent": 41, "added_thermal_resistivity_at_300_K_m_K_per_kW": 6.4, "conductivity_at_300_K_with_part_of_the_scattering_W_per_m_K": {"the change of mass alone": 65.7, "the change of the bonds alone": 106}, "other_conductivities_W_per_m_K": {"at 200 K": {"pure": 195, "with_defects": 93.6}, "at 400 K": {"pure": 73.8, "with_defects": 49.2}, "at 600 K": {"pure": 44.3, "with_defects": 33.5}, "with boundaries that limit free paths to 20 nm, at 300 K": {"pure": 14.5, "with_defects": 12.0}, "with boundaries that limit free paths to 100 nm, at 300 K": {"pure": 37.5, "with_defects": 25.3}, "with boundaries that limit free paths to 1000 nm, at 300 K": {"pure": 76.3, "with_defects": 43.6}}, "below_which_half_of_the_heat_is_carried_by_relaxation_times_at_300_K": {"frequency_THz": {"pure": 3.4}, "free_path_nm": {"pure": 190}}, "mean_scattering_rates_of_phonons_at_300_K_per_ns": {"1 THz": {"by_the_defects": 0.095, "by_their_mass_alone": 0.093, "by_their_bonds_alone": 0.00086, "in_the_pure_crystal": 2.7}, "1.5 THz": {"by_the_defects": 0.62, "by_their_mass_alone": 0.59, "by_their_bonds_alone": 0.0052, "in_the_pure_crystal": 5.5}, "2 THz": {"by_the_defects": 3.0, "by_their_mass_alone": 2.7, "by_their_bonds_alone": 0.019, "in_the_pure_crystal": 6.9}, "3 THz": {"by_the_defects": 71, "by_their_mass_alone": 55, "by_their_bonds_alone": 0.14, "in_the_pure_crystal": 25}, "4 THz": {"by_the_defects": 73, "by_their_mass_alone": 68, "by_their_bonds_alone": 0.77, "in_the_pure_crystal": 40}, "6 THz": {"by_the_defects": 40, "by_their_mass_alone": 37, "by_their_bonds_alone": 0.7, "in_the_pure_crystal": 56}}}, "lowest_resonance": "none up to 7.2 THz, below which over 90% of the pure crystal's heat is carried", "the_guest's_neighbours": [{"to": "4 P", "distance_Å": 2.37, "stretching_constant_eV_per_Å2": 5.8}], "Al's_neighbours_in_the_pure_crystal": [{"to": "4 P", "distance_Å": 2.37, "stretching_constant_eV_per_Å2": 6.3}], "principal_stiffnesses_against_moving_that_atom_alone_eV_per_Å2": {"Ga": [10.3, 10.3, 10.3], "Al in the pure crystal": [11.3, 11.3, 11.3]}}, "HSE06": {"mean_conductivity_at_300_K_W_per_m_K": {"pure": 107, "1e17 per cm³": 107, "1e18 per cm³": 106, "1e19 per cm³": 97.3, "1e20 per cm³": 64.0, "1e21 per cm³": 27.2}, "defects_per_cm3_that_lower_it_by": {"a tenth": 1.1e+19, "half": 1.8e+20}, "with_1e20_defects_per_cm3": {"fall_at_300_K_percent": 40, "added_thermal_resistivity_at_300_K_m_K_per_kW": 6.3, "conductivity_at_300_K_with_part_of_the_scattering_W_per_m_K": {"the change of mass alone": 65.7, "the change of the bonds alone": 106}, "other_conductivities_W_per_m_K": {"at 200 K": {"pure": 194, "with_defects": 94.1}, "at 400 K": {"pure": 73.2, "with_defects": 49.2}, "at 600 K": {"pure": 44.3, "with_defects": 33.6}, "with boundaries that limit free paths to 20 nm, at 300 K": {"pure": 14.3, "with_defects": 11.9}, "with boundaries that limit free paths to 100 nm, at 300 K": {"pure": 36.7, "with_defects": 25.1}, "with boundaries that limit free paths to 1000 nm, at 300 K": {"pure": 75.0, "with_defects": 43.5}}, "below_which_half_of_the_heat_is_carried_by_relaxation_times_at_300_K": {"frequency_THz": {"pure": 3.2}, "free_path_nm": {"pure": 220}}, "mean_scattering_rates_of_phonons_at_300_K_per_ns": {"1 THz": {"by_the_defects": 0.096, "by_their_mass_alone": 0.094, "by_their_bonds_alone": 0.00081, "in_the_pure_crystal": 2.7}, "1.5 THz": {"by_the_defects": 0.63, "by_their_mass_alone": 0.61, "by_their_bonds_alone": 0.0048, "in_the_pure_crystal": 5.5}, "2 THz": {"by_the_defects": 3.1, "by_their_mass_alone": 2.9, "by_their_bonds_alone": 0.018, "in_the_pure_crystal": 6.8}, "3 THz": {"by_the_defects": 75, "by_their_mass_alone": 60, "by_their_bonds_alone": 0.14, "in_the_pure_crystal": 24}, "4 THz": {"by_the_defects": 69, "by_their_mass_alone": 65, "by_their_bonds_alone": 0.83, "in_the_pure_crystal": 42}, "6 THz": {"by_the_defects": 38, "by_their_mass_alone": 36, "by_their_bonds_alone": 0.58, "in_the_pure_crystal": 55}}}, "lowest_resonance": "none up to 7.2 THz, below which over 90% of the pure crystal's heat is carried", "the_guest's_neighbours": [{"to": "4 P", "distance_Å": 2.37, "stretching_constant_eV_per_Å2": 6.0}], "Al's_neighbours_in_the_pure_crystal": [{"to": "4 P", "distance_Å": 2.37, "stretching_constant_eV_per_Å2": 6.5}], "principal_stiffnesses_against_moving_that_atom_alone_eV_per_Å2": {"Ga": [10.5, 10.5, 10.5], "Al in the pure crystal": [11.4, 11.4, 11.4]}}, "PBEsol": {"mean_conductivity_at_300_K_W_per_m_K": {"pure": 84.3, "1e17 per cm³": 84.2, "1e18 per cm³": 83.5, "1e19 per cm³": 77.5, "1e20 per cm³": 54.4, "1e21 per cm³": 25.1}, "defects_per_cm3_that_lower_it_by": {"a tenth": 1.3e+19, "half": 2.4e+20}, "with_1e20_defects_per_cm3": {"fall_at_300_K_percent": 35, "added_thermal_resistivity_at_300_K_m_K_per_kW": 6.5, "conductivity_at_300_K_with_part_of_the_scattering_W_per_m_K": {"the change of mass alone": 55.4, "the change of the bonds alone": 83.4}, "other_conductivities_W_per_m_K": {"at 200 K": {"pure": 153, "with_defects": 82.1}, "at 400 K": {"pure": 57.6, "with_defects": 41.0}, "at 600 K": {"pure": 34.6, "with_defects": 27.4}, "with boundaries that limit free paths to 20 nm, at 300 K": {"pure": 12.0, "with_defects": 10.3}, "with boundaries that limit free paths to 100 nm, at 300 K": {"pure": 28.6, "with_defects": 21.0}, "with boundaries that limit free paths to 1000 nm, at 300 K": {"pure": 57.2, "with_defects": 36.3}}, "below_which_half_of_the_heat_is_carried_by_relaxation_times_at_300_K": {"frequency_THz": {"pure": 2.6}, "free_path_nm": {"pure": 310}}, "mean_scattering_rates_of_phonons_at_300_K_per_ns": {"1 THz": {"by_the_defects": 0.12, "by_their_mass_alone": 0.12, "by_their_bonds_alone": 0.0022, "in_the_pure_crystal": 3.0}, "1.5 THz": {"by_the_defects": 0.84, "by_their_mass_alone": 0.82, "by_their_bonds_alone": 0.013, "in_the_pure_crystal": 6.0}, "2 THz": {"by_the_defects": 4.5, "by_their_mass_alone": 4.3, "by_their_bonds_alone": 0.049, "in_the_pure_crystal": 7.8}, "3 THz": {"by_the_defects": 86, "by_their_mass_alone": 78, "by_their_bonds_alone": 0.46, "in_the_pure_crystal": 37}, "4 THz": {"by_the_defects": 46, "by_their_mass_alone": 43, "by_their_bonds_alone": 1.8, "in_the_pure_crystal": 71}, "6 THz": {"by_the_defects": 27, "by_their_mass_alone": 27, "by_their_bonds_alone": 0.66, "in_the_pure_crystal": 87}}}, "lowest_resonance": "none up to 6.7 THz, below which over 90% of the pure crystal's heat is carried", "the_guest's_neighbours": [{"to": "4 P", "distance_Å": 2.36, "stretching_constant_eV_per_Å2": 5.8}], "Al's_neighbours_in_the_pure_crystal": [{"to": "4 P", "distance_Å": 2.37, "stretching_constant_eV_per_Å2": 6.3}], "principal_stiffnesses_against_moving_that_atom_alone_eV_per_Å2": {"Ga": [9.9, 9.9, 9.9], "Al in the pure crystal": [10.8, 10.8, 10.8]}}}, "agreement": "At 300 K, 1e20 of these defects per cm³ lower the mean conductivity by 41% in r²SCAN, 40% in HSE06 and 35% in PBEsol. So the methods agree closely on the added resistivity, whose largest value is 1.04 times the smallest. Beside that of the Al that it replaces, the guest's mean stiffness is 9% lower in r²SCAN, 8% lower in HSE06 and 8% lower in PBEsol. In every method the change of mass alone scatters more than that of the bonds. None of them has a resonance in the range that was searched.", "structure": {"host": {"cell_in_Å": {"r²SCAN": {"a": 5.473}, "HSE06": {"a": 5.47}, "PBEsol": {"a": 5.471}}, "sites_in_r²SCAN": [["Al", "4a", 0.0, 0.0, 0.0], ["P", "4c", 0.25, 0.25, 0.25]], "starting_structure": "a measured one from the Crystallography Open Database"}, "the_guest's_place_in_r²SCAN_as_fractions_of_the_cell": [0.0, 0.0, 0.0], "nearby_atoms_in_r²SCAN_in_Å_from_the_guest_with_x_along_a_and_y_in_the_plane_of_a_and_b": [["Ga", 0.0, 0.0, 0.0], ["P", 1.37, 1.37, 1.37], ["P", -1.37, -1.37, 1.37], ["P", -1.37, 1.37, -1.37], ["P", 1.37, -1.37, -1.37], ["Al", 2.74, 2.74, 0.0], ["Al", -2.73, -2.73, 0.0], ["Al", -2.73, 0.0, -2.74], ["Al", 0.0, 2.74, -2.74], ["Al", 2.74, 0.0, 2.73], ["Al", 0.0, -2.73, 2.74], ["Al", 2.74, -2.73, 0.0], ["Al", 0.0, -2.73, -2.74], ["Al", 2.74, 0.0, -2.74], ["Al", -2.73, 2.74, 0.0], ["Al", -2.73, 0.0, 2.74], ["Al", 0.0, 2.74, 2.73]]}, "notes": {"on all the methods": ["These values are for this defect alone, spread at random, with no clusters or precipitates. The higher concentrations may be far more than the crystal can dissolve.", "Spin–orbit coupling is left out.", "In r²SCAN, the added resistivity at 1e20 per cm³ changes by 0.13% without the finest mesh of wavevectors, by relaxation times, and by 0.47% if the second neighbours' own force constants come from the strain alone.", "The pure crystal's own force constants and scattering rates were calculated once beforehand, in 86 core-hours, which the runs below leave out."]}, "run_times": ["r²SCAN relaxation in VASP, 2 runs (64 to 216 atoms): 570 to 936 s each on 32 vCPUs (AMD EPYC, Intel Xeon).", "r²SCAN relaxation in VASP (64 atoms): 157 s on 16 vCPUs (AMD EPYC).", "r²SCAN force constants in VASP (64 atoms): 430 s on 16 vCPUs (Intel Xeon).", "the change in the force constants, and the supercell's stability, 4 runs: 1 to 2 s each on 4 vCPUs (AMD EPYC, Intel Xeon).", "r²SCAN force constants in VASP, 2 runs (216 atoms): 1,524 to 1,702 s each on 32 vCPUs (AMD EPYC).", "the T-matrix, and the Boltzmann equation in phono3py, 3 runs: 301 to 312 s each on 16 vCPUs (Intel Xeon).", "the scattering's phase shifts, for any resonances, 3 runs: 64 to 79 s each on 16 vCPUs (AMD EPYC).", "HSE06 relaxation in VASP (64 atoms): 222 s on 16 vCPUs (AMD EPYC).", "HSE06 force constants in VASP (64 atoms): 1,083 s on 16 vCPUs (AMD EPYC).", "PBEsol relaxation in VASP (64 atoms): 51 s on 16 vCPUs (Intel Xeon).", "PBEsol force constants in VASP (64 atoms): 163 s on 16 vCPUs (AMD EPYC)."]}